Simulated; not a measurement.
{"formula": "Sr2PdCu3Sb4", "space_group": "P-4m2", "property": "optical response and colour of a metal", "method": {"name": "r²SCAN", "program": "dft", "known_error": "In our tests on 21 metals, its reflectance near 633 nm missed the measured one by 4 percentage points in the median, but by 19 to 28 in copper, TiN and AuAl₂, and in an earlier test by 38 in VN."}, "notes": ["The spectrum is that of independent particles, without local fields or spin–orbit coupling. The free electrons' damping isn't calculated, but taken as 0.1 eV. The transitions between bands are smeared by 0.1 eV, and their lifetimes, which would smooth peaks and dips, are left out.", "A reflectance is a flat surface's at normal incidence, and the colour is that of its mirror reflection in daylight. They and ε are means over polarisations. The film is free-standing and has that mean ε, and the sunlight is AM1.5G. The sphere is far smaller than the wavelength, and a value for a range is a mean over photon energy. The dip is the lowest clear local minimum from 390 to 750 nm, and its place is only rough.", "r²SCAN puts the filled d bands of Cu too high, so any transitions from them begin too low, in a true metal by some tenths of an eV.", "The lowest plasmon is taken as the first energy at which ε₁ rises through zero with an ε₂ under 2, or under 5 if that zero is sharp. The strongest peak of energy loss can lie far higher. Over 8 eV ε₁ often grazes zero, so the plasmon can be many eV wide, and another zero could have counted. Its energy hasn't been tested against measurement."], "structure": {"cell": {"a": 4.618, "c": 10.638}, "sites": [["Sr", "2g", 0, 0.5, 0.2388], ["Pd", "1a", 0, 0, 0], ["Cu", "1b", 0.5, 0.5, 0], ["Cu", "2g", 0, 0.5, 0.6292], ["Sb", "1c", 0.5, 0.5, 0.5], ["Sb", "1d", 0, 0, 0.5], ["Sb", "2g", 0, 0.5, 0.8706]], "relaxed_in": "r²SCAN", "starting_structure": "a calculated one from the Alexandria database"}, "values": {"unscreened_plasma_energy_of_free_electrons_eV": 4.29, "least_unscreened_plasma_energy_over_polarisations_eV": 3.09, "polarisation_of_plasmon_and_onset": "across c", "lowest_plasmon_eV": 13.42, "interband_onset_eV": null, "reflectance_percent": {"450 nm": 43, "550 nm": 36, "633 nm": 38, "650 nm": 40}, "permittivity_at_633_nm": {"ε1": 1.0, "ε2": 5.6}, "dip_in_reflectance": {"wavelength_nm": 610, "reflectance_percent": 34}, "interband_ε2": {"0.5 eV": 77, "0.75 eV": 53, "1 eV": 21, "1.25 eV": 8.3, "1.5 eV": 5.8, "2 eV": 5.4, "3 eV": 13, "5 eV": 7.4}, "colour_CIELAB": {"L*": 67, "a*": 3, "b*": -7, "C*": 7}, "sunlight_absorbed_by_an_opaque_piece_percent": 43, "daylight_through_a_10_nm_film_percent": 47, "width_of_hyperbolic_range_eV": 0.0, "absorption_of_a_small_sphere_in_water_um2_per_um3": {"400 to 700 nm": 18, "700 to 1350 nm": 9.7}, "mean_interband_ε2_from_800_to_2500_nm": 29}, "ground_state": {"method": "r²SCAN", "program": "dft", "energy_above_hull_meV_per_atom": 36, "magnetic_order": "none"}, "notes_on_the_results": {"notes": ["The free electrons' plasma energy is 4.29 eV (4.8 across c and 3.1 along c). The plasmon is given for light polarised across c, where the crystal conducts best. That polarisation's ε₁ first rises through zero at 2.07 eV, but with an ε₂ of 7.2 that is too damped to count as a plasmon. The lowest zero that is sharp, or has little loss, is the plasmon at 13.42 eV. By axis, the lowest plasmons are: none under 8 eV (a zero at 2.07 eV is too damped) across c and 1.43 eV along c.", "Up to 8 eV, the mean ε₂ of the transitions between bands has a local peak of 14 at 2.8 eV. For light polarised across c, the ε₂ of the transitions between bands is already over 1 at 0.3 eV, the lowest energy that is looked at, so no onset is given. A clear window, in which it stays under 1 just above the plasmon, is looked for only where the plasmon lies under 5 eV.", "At 633 nm, by axis, ε is −2.2 + 6.4i across c and 7.3 + 3.9i along c. Depending on the polarisation, it reflects 44% across c and 25% along c, a contrast of 19 points.", "Between 0.5 and 5 eV, a small sphere of it in water absorbs with its most prominent peak at 1.93 eV, where its cross-section for each volume is 23 μm² per μm³ and ε is −2.8 + 6.6i for the polarisation that absorbs most. By 5 eV that cross-section has risen further, to 70. The sphere's plasmon needs ε₁ near −3.5 and a small ε₂.", "From 3.84 eV to 4.95 eV, ε₁ is negative for one polarisation and positive for another, and that is the widest of several such stretches. But to count as hyperbolic it has to be larger in size than ε₂ in both, and no such range is 0.05 eV wide. Within that stretch it comes nearest at 4.05 eV, where ε is −1.1 + 7.9i across c and 1.2 + 8.7i along c."]}, "run_times": {"this_property": ["r²SCAN single point with independent-particle optics (10 atoms, 256 k-points, 128-point k-mesh for the optics, 158 bands, k·p interpolation between the k-points): 1.8 min on 4 vCPUs (AMD EPYC)."]}}